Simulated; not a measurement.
{"formula": "PtBi2", "space_group": "Pa-3", "property": "dilute substitutional solute", "of": {"solute": "Co"}, "method": {"name": "r²SCAN+rVV10 supercell, relaxed in a fixed cell and corrected for its strain", "program": "dft", "known_error": "In pure non-magnetic metals, plain r²SCAN missed 22 measured heats of solution by 0.13 eV on average and up to 0.5, 32 changes of volume by 0.6 Å³ and up to 3.8, with transition metals' the worst, and 18 bindings with a vacancy by 0.07 eV and up to 0.2, and all three heats at saturation were 0.3 to 0.7 eV too high; no compound was checked."}, "notes": ["One atom of Co took the place of one of Pt or Bi in a supercell of 48 atoms that repeats every 11.7 Å, and the atoms were relaxed in the fixed cell. Each of two unlike sites was calculated.", "The values leave out spin–orbit coupling.", "The remaining notes are on the crystal's structure and ground state.", "A real form can lie above another if it is made at high pressure or temperature. DFT can also misrank two forms, as r²SCAN puts rutile above anatase, and hcp Co above bcc."], "values": {"replaces": "Pt", "heat_of_solution_from_its_element_eV": 0.85, "chemical_potential_of_the_replaced_atom_for_that_heat_from_its_element_eV": -0.8, "heat_of_solution_at_saturation_eV": 0.85, "change_of_volume_Å3_per_solute_atom": -10.0}, "structure": {"cell": {"a": 6.734}, "sites": [["Pt", "4a", 0, 0, 0], ["Bi", "8c", 0.3709, 0.3709, 0.3709]], "relaxed_in": "r²SCAN+rVV10", "starting_structure": "a measured one from the Crystallography Open Database"}, "ground_state": {"method": "r²SCAN+rVV10", "program": "dft", "energy_above_hull_meV_per_atom": 7, "magnetic_order": "none"}, "notes_on_the_results": {"notes": ["Its heat of solution on Pt is 0.85 eV, counted from ferromagnetic fcc Co (space group Fm-3m, lower in r²SCAN+rVV10 than its usual form). That is for the growth of the host that favours the solute most, with a chemical potential, counted from the element at 0 K, of −0.80 eV for Pt, in equilibrium with elemental Bi. The heat would be 2.23 eV on Bi, in the growth that favours each. So those differences needn't be site preferences. The Co prefers the site of Pt to that of Bi by 1.65 eV where the host is grown poorest in Pt, and the site of Pt to that of Bi by 0.86 eV where it is poorest in Bi. None of the compounds of Co that were calculated would form first in that growth, so the heat at saturation is the same. The higher the heat at saturation, the less dissolves. r²SCAN puts the magnetic metal Co too low in energy beside many of its compounds, so a heat that is counted from it may be some tenths of an eV too high, above all where the solute loses its moment.", "With the Co on Pt, relaxing moves the nearest atoms: 6 Bi by 0.11 Å inwards. The Co stays on the site, and as nearest neighbours has 6 Bi at 2.67 Å. By the cell's stress and the host's bulk modulus, each atom of Co would shrink the crystal by 10.0 Å³, or 39% of a mean atom's volume. For the fixed cell's strain, 0.02 eV has been taken off its energy there. The Co has next to no moment.", "On Bi the Co would change the volume by −10.1 Å³, has a moment of 2.23 μB, and has 3 Pt at 2.66 Å and 1 Bi at 2.76 Å.", "No site between the atoms was calculated. Each cell was relaxed again after the Co had been pushed 0.3 Å off its place, so that no symmetry could hold it. That gained no more than 0.02 eV. A lower form may still have been missed. Zero-point motion and the entropy of vibrations are left out.", "The remaining notes are on the crystal's structure and ground state.", "The crystal lies 7 meV per atom above another structure of this formula, one from the Materials Project in space group Pbca.", "Spin–orbit coupling takes the ground state's density of states at the Fermi level from 0.27 to 0.20 per eV per atom."]}, "run_times": {"this_property": ["Choice of a supercell: 2 s on 16 vCPUs (AMD EPYC).", "r²SCAN+rVV10 single point, 9 runs: from 7 s (12 atoms, 500 k-points) to 9.0 min (48 atoms, 5×5×5 k-mesh, spin-polarised) on 16 vCPUs, summing to 25 min.", "r²SCAN+rVV10 relaxation in a fixed cell, 10 runs (48 atoms, 3×3×3 k-mesh): from 27 s (4 steps) to 25 min (spin-polarised, 12 steps) on 16 vCPUs, summing to 40 min.", "Together these used 17 vCPU-hours.", "Its runs, timed or not, include those on the perfect crystal, but not any shared ones behind its elements' energies and its competing phases."]}}